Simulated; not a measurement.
{"pair": "Li–Ir", "atomic_numbers": [3, 77], "series": ["Short-range repulsion between Li and another atom", "Short-range repulsion between Ir and another atom"], "about": "The energy of two neutral atoms as they're pushed together, over that of the separate atoms in the same method. It sets how an ion scatters and slows in plasma etching, sputtering and implantation. Each value is that of the lowest electronic state found with the nuclei at rest. A real collision can be too fast to stay in that state, and can eject electrons, and in a solid the neighbours change the last few eV.", "method": "All-electron calculations in PySCF, spin-unrestricted, with scalar relativity (spin-free X2C), Gaussian nuclei, density fitting and no spin–orbit coupling. The basis is Dyall's uncontracted all-electron triple-zeta one, to which we added even-tempered diffuse functions, and d and f functions in its gaps. It has no counterpoise correction. Of the functionals, r²SCAN is the main one, and only ωB97M-V has a term for dispersion.", "search": "At each distance r²SCAN searched the spins and the numbers of filled σ, π, δ and φ orbitals, in the like double-zeta basis, with real orbitals and the symmetry C2v. It moved one electron at a time, tried the neighbouring distances' configurations and orbitals, and tried opposite spins on the two atoms. The other methods ranked up to twelve of its configurations within 2 eV of its lowest, in that basis. Its own lowest few and each of theirs were then run in the triple-zeta basis, where each method gives its lowest. They all start from r²SCAN's orbitals, so they can miss a state that it puts higher or lacks, as where Hartree–Fock would part the two spins further, or slide into another of the same symmetry. No solution's stability was tested, so one may be a saddle point, and too high. For each free atom, up to eight within 2 eV were run in every method. A d-block atom was also run from every high-spin filling of its s and d orbitals, and of their hybrids. Under about 100 eV, Hartree–Fock then made a like search of its own for the pair, and gives the lower of its two results. MP2 and CCSD(T) weren't run on that search's states.", "correlated_methods": "CCSD(T) is unrestricted MP2 in the triple-zeta basis, plus the difference between CCSD(T) and MP2 in the double-zeta one, without its highest empty orbitals. For the pair it's the lowest over the configurations that are lowest in r²SCAN, ωB97M-V or MP2. A run with an amplitude over 0.6 has broken down, and isn't counted, for the pair or for an atom. CCSD(T) also needs the same Hartree–Fock determinant in both bases. So under 100 eV it isn't given where a jump in the difference between their MP2 correlation energies suggests otherwise, as at about 0.2% of points. MP2 and CCSD(T) correlate the outer 34 of the 80 electrons, and are given only at distances where a gap still lies between those and the rest. In MP2 tests of four heavy pairs that freeze shallow shells, that raised the repulsion by up to 4% at 20 to 110 eV, and by up to 16% at a few eV.", "formulas": "ZBL, Kr–C and Molière aren't calculations of this pair. They're the general screened Coulomb formulas that simulators of sputtering and implantation use, with the last two on Firsov's screening length, as in SDTrimSP's manual (Mutzke et al., report IPP 2019-02).", "numerical_checks": "A sample of 89 pairs was searched again, about twice as widely. Atoms with open d shells are the hardest to search, and there is one such atom in 39 of those pairs, and two in 14. Of the sample's 1845 distances, the second search was over 0.05 eV lower at 5 (at worst by 0.08 eV, for Mg–La at 2.2 Å, or 4% of its energy of 2.11 eV), and the first at 4 (at worst by 0.12 eV, for Br–Zr at 2 Å, or 7.1% of its energy of -1.67 eV). At 24 test geometries of 12 pairs, a much finer grid, exact integrals on the same density, and dropping fewer nearly dependent functions each moved r²SCAN's repulsion by at most 0.004 eV, and at most 0.7%.", "lab_check": "This sort of pair hasn't been checked against measurements, which we have only for pairs of noble gases. Pairs of noble gases missed our check against 26 curves of 14 pairs, which were fitted to the scattering of fast beams between 1954 and 1974, and mostly come from one review (Leonas, Sov. Phys. Usp. 15, 266 (1973)). At the middles of those curves, from 0.4 to 78 eV, r²SCAN's closest approach is off by a mean 5.4% (the mark was 5%, the signed mean is +3.7% and the worst 13%), CCSD(T)'s by 5.4% and the ZBL formula's by 9.7%. In its changes between pairs, of a mean 0.61 Å, r²SCAN is off by 21% (the mark was a third), with the right sign in 219 of the 222 over 0.1 Å.", "doubts": ["All the methods lack spin–orbit coupling, which is strong in Ir. In rough tests of six pairs with W, Pt, Pb or Bi (smeared r²SCAN without spin, in the double-zeta basis), it raised the repulsion by 8 to 48% at 2 to 5 eV, and moved it by up to 5% near 35 eV, and by at most 0.6% over 200 eV. So the last few eV are probably too low, and the free atom's spin needn't be the real one's."], "free_atoms_in_r²SCAN": {"Li": {"spin": 1, "highest_filled_level_eV": -3.26}, "Ir": {"spin": 3, "highest_filled_level_eV": -5.71}}, "energies_eV": [{"distance_Å": 0.125, "r²SCAN": 9564.6, "LDA": 9560.5, "PBE0": 9562.8, "ωB97M-V": 9563.5, "Hartree–Fock": 9564.2, "MP2": 9560.6, "CCSD(T)": 9561.4, "ZBL": 10571.2, "Kr–C": 9906.9, "Molière": 9495.7}, {"distance_Å": 0.15, "r²SCAN": 6796.8, "LDA": 6793.4, "PBE0": 6795.4, "ωB97M-V": 6795.9, "Hartree–Fock": 6796.2, "MP2": 6792.6, "CCSD(T)": 6793.3, "ZBL": 7635.9, "Kr–C": 7104.8, "Molière": 6827.1}, {"distance_Å": 0.2, "r²SCAN": 3748.7, "LDA": 3746.5, "PBE0": 3748.0, "ωB97M-V": 3748.2, "Hartree–Fock": 3748.1, "MP2": 3744.2, "CCSD(T)": 3745.0, "ZBL": 4380.2, "Kr–C": 4046.0, "Molière": 3932.6}, {"distance_Å": 0.25, "r²SCAN": 2282.8, "LDA": 2280.5, "PBE0": 2282.4, "ωB97M-V": 2282.8, "Hartree–Fock": 2283.3, "MP2": 2278.8, "CCSD(T)": 2279.6, "ZBL": 2729.2, "Kr–C": 2515.1, "Molière": 2499.7}, {"distance_Å": 0.3, "r²SCAN": 1494.9, "LDA": 1492.2, "PBE0": 1494.8, "ωB97M-V": 1495.3, "Hartree–Fock": 1497.0, "MP2": 1491.7, "CCSD(T)": 1492.7, "ZBL": 1797.9, "Kr–C": 1654.5, "Molière": 1697.0}, {"distance_Å": 0.35, "r²SCAN": 1022.1, "LDA": 1019.1, "PBE0": 1022.1, "ωB97M-V": 1022.6, "Hartree–Fock": 1025.3, "MP2": 1019.3, "CCSD(T)": 1020.6, "ZBL": 1234.2, "Kr–C": 1133.0, "Molière": 1206.0}, {"distance_Å": 0.4, "r²SCAN": 716.3, "LDA": 713.4, "PBE0": 716.4, "ωB97M-V": 716.8, "Hartree–Fock": 719.9, "MP2": 713.7, "CCSD(T)": 715.1, "ZBL": 874.9, "Kr–C": 799.9, "Molière": 885.4}, {"distance_Å": 0.45, "r²SCAN": 511.7, "LDA": 508.9, "PBE0": 511.8, "ωB97M-V": 512.0, "Hartree–Fock": 515.3, "MP2": 509.2, "CCSD(T)": 510.5, "ZBL": 636.5, "Kr–C": 578.7, "Molière": 665.5}, {"distance_Å": 0.5, "r²SCAN": 372.2, "LDA": 369.6, "PBE0": 372.4, "ωB97M-V": 372.5, "Hartree–Fock": 375.7, "MP2": 369.9, "CCSD(T)": 371.2, "ZBL": 473.1, "Kr–C": 427.2, "Molière": 509.1}, {"distance_Å": 0.6, "r²SCAN": 206.9, "LDA": 204.3, "PBE0": 207.0, "ωB97M-V": 207.1, "Hartree–Fock": 210.3, "MP2": 205.1, "CCSD(T)": 206.2, "ZBL": 275.0, "Kr–C": 244.4, "Molière": 309.1}, {"distance_Å": 0.7, "r²SCAN": 120.5, "LDA": 117.9, "PBE0": 120.5, "ωB97M-V": 120.7, "Hartree–Fock": 123.9, "MP2": 119.2, "CCSD(T)": 120.1, "ZBL": 168.3, "Kr–C": 147.2, "Molière": 194.2}, {"distance_Å": 0.8, "r²SCAN": 71.69, "LDA": 69.19, "PBE0": 71.66, "ωB97M-V": 71.83, "Hartree–Fock": 75.05, "MP2": 70.67, "CCSD(T)": 71.47, "ZBL": 107.1, "Kr–C": 92.13, "Molière": 124.8}, {"distance_Å": 0.9, "r²SCAN": 42.96, "LDA": 40.6, "PBE0": 42.9, "ωB97M-V": 43.03, "Hartree–Fock": 46.15, "MP2": 42.08, "CCSD(T)": 42.81, "ZBL": 70.16, "Kr–C": 59.41, "Molière": 81.53}, {"distance_Å": 1.0, "r²SCAN": 25.91, "LDA": 23.7, "PBE0": 25.83, "ωB97M-V": 25.91, "Hartree–Fock": 28.95, "MP2": 25.07, "CCSD(T)": 25.77, "ZBL": 47.08, "Kr–C": 39.19, "Molière": 53.95}, {"distance_Å": 1.1, "r²SCAN": 15.84, "LDA": 13.77, "PBE0": 15.76, "ωB97M-V": 15.79, "Hartree–Fock": 18.8, "MP2": 15.02, "CCSD(T)": 15.7, "ZBL": 32.23, "Kr–C": 26.32, "Molière": 36.07}, {"distance_Å": 1.2, "r²SCAN": 9.949, "LDA": 7.997, "PBE0": 9.863, "ωB97M-V": 9.838, "Hartree–Fock": 12.43, "MP2": 9.115, "CCSD(T)": 9.792, "ZBL": 22.45, "Kr–C": 17.92, "Molière": 24.32}, {"distance_Å": 1.3, "r²SCAN": 5.924, "LDA": 4.576, "PBE0": 6.075, "ωB97M-V": 6.108, "Hartree–Fock": 8.28, "MP2": 5.661, "CCSD(T)": 6.085, "ZBL": 15.88, "Kr–C": 12.33, "Molière": 16.51}, {"distance_Å": 1.4, "r²SCAN": 3.3, "LDA": 2.077, "PBE0": 3.477, "ωB97M-V": 3.504, "Hartree–Fock": 5.629, "MP2": 3.314, "CCSD(T)": 3.476, "ZBL": 11.39, "Kr–C": 8.558, "Molière": 11.28}, {"distance_Å": 1.5, "r²SCAN": 1.569, "LDA": 0.481, "PBE0": 1.78, "ωB97M-V": 1.805, "Hartree–Fock": 3.847, "MP2": 1.615, "CCSD(T)": 1.744, "ZBL": 8.274, "Kr–C": 5.982, "Molière": 7.742}, {"distance_Å": 1.6, "r²SCAN": 0.339, "LDA": -0.566, "PBE0": 0.588, "ωB97M-V": 0.611, "Hartree–Fock": 2.574, "MP2": 0.372, "CCSD(T)": 0.504, "ZBL": 6.084, "Kr–C": 4.206, "Molière": 5.338}, {"distance_Å": 1.8, "r²SCAN": -1.348, "LDA": -2.106, "PBE0": -1.087, "ωB97M-V": -1.051, "Hartree–Fock": 0.908, "MP2": -1.299, "CCSD(T)": -1.161, "ZBL": 3.397, "Kr–C": 2.108, "Molière": 2.567}, {"distance_Å": 2.0, "r²SCAN": -2.217, "LDA": -2.908, "PBE0": -1.965, "ωB97M-V": -1.923, "Hartree–Fock": -0.011, "MP2": -2.13, "CCSD(T)": -2.028, "ZBL": 1.971, "Kr–C": 1.072, "Molière": 1.25}], "closest_approach": {"about": "The turning point of a head-on collision with that energy in the centre-of-mass frame, by interpolating each method's energies.", "values": [{"energy_eV": 1, "distance_Å": {"r²SCAN": 1.543, "LDA": 1.462, "PBE0": 1.562, "ωB97M-V": 1.564, "Hartree–Fock": 1.787, "MP2": 1.546, "CCSD(T)": 1.556, "ZBL": 2.267, "Kr–C": 2.021, "Molière": 2.063}, "formulas'_errors_in_%_of_r²SCAN's_distance": {"ZBL": 46.9, "Kr–C": 31.0, "Molière": 33.7}, "of_the_methods_but_Hartree–Fock": {"spread_in_%_of_r²SCAN's_distance": 6.6, "against_ZBL": "all stop the atoms closer together"}}, {"energy_eV": 3, "distance_Å": {"r²SCAN": 1.415, "LDA": 1.358, "PBE0": 1.424, "ωB97M-V": 1.426, "Hartree–Fock": 1.564, "MP2": 1.416, "CCSD(T)": 1.424, "ZBL": 1.845, "Kr–C": 1.697, "Molière": 1.757}, "formulas'_errors_in_%_of_r²SCAN's_distance": {"ZBL": 30.4, "Kr–C": 20.0, "Molière": 24.2}, "of_the_methods_but_Hartree–Fock": {"spread_in_%_of_r²SCAN's_distance": 4.8, "against_ZBL": "all stop the atoms closer together"}}, {"energy_eV": 10, "distance_Å": {"r²SCAN": 1.199, "LDA": 1.159, "PBE0": 1.197, "ωB97M-V": 1.197, "Hartree–Fock": 1.253, "MP2": 1.181, "CCSD(T)": 1.196, "ZBL": 1.44, "Kr–C": 1.357, "Molière": 1.432}, "formulas'_errors_in_%_of_r²SCAN's_distance": {"ZBL": 20.1, "Kr–C": 13.2, "Molière": 19.4}, "of_the_methods_but_Hartree–Fock": {"spread_in_%_of_r²SCAN's_distance": 3.3, "against_ZBL": "all stop the atoms closer together"}}, {"energy_eV": 30, "distance_Å": {"r²SCAN": 0.971, "LDA": 0.956, "PBE0": 0.97, "ωB97M-V": 0.971, "Hartree–Fock": 0.992, "MP2": 0.965, "CCSD(T)": 0.97, "ZBL": 1.119, "Kr–C": 1.067, "Molière": 1.147}, "formulas'_errors_in_%_of_r²SCAN's_distance": {"ZBL": 15.3, "Kr–C": 9.9, "Molière": 18.1}, "of_the_methods_but_Hartree–Fock": {"spread_in_%_of_r²SCAN's_distance": 1.5, "against_ZBL": "all stop the atoms closer together"}}, {"energy_eV": 100, "distance_Å": {"r²SCAN": 0.736, "LDA": 0.731, "PBE0": 0.736, "ωB97M-V": 0.736, "Hartree–Fock": 0.742, "MP2": 0.733, "CCSD(T)": 0.735, "ZBL": 0.816, "Kr–C": 0.782, "Molière": 0.852}, "formulas'_errors_in_%_of_r²SCAN's_distance": {"ZBL": 10.9, "Kr–C": 6.3, "Molière": 15.8}, "of_the_methods_but_Hartree–Fock": {"spread_in_%_of_r²SCAN's_distance": 0.7, "against_ZBL": "all stop the atoms closer together"}}, {"energy_eV": 300, "distance_Å": {"r²SCAN": 0.536, "LDA": 0.534, "PBE0": 0.536, "ωB97M-V": 0.536, "Hartree–Fock": 0.537, "MP2": 0.534, "CCSD(T)": 0.535, "ZBL": 0.583, "Kr–C": 0.562, "Molière": 0.606}, "formulas'_errors_in_%_of_r²SCAN's_distance": {"ZBL": 8.9, "Kr–C": 5.0, "Molière": 13.2}, "of_the_methods_but_Hartree–Fock": {"spread_in_%_of_r²SCAN's_distance": 0.3, "against_ZBL": "all stop the atoms closer together"}}, {"energy_eV": 1000, "distance_Å": {"r²SCAN": 0.353, "LDA": 0.3526, "PBE0": 0.353, "ωB97M-V": 0.3531, "Hartree–Fock": 0.3534, "MP2": 0.3526, "CCSD(T)": 0.3528, "ZBL": 0.3801, "Kr–C": 0.3675, "Molière": 0.3798}, "formulas'_errors_in_%_of_r²SCAN's_distance": {"ZBL": 7.7, "Kr–C": 4.1, "Molière": 7.6}, "of_the_methods_but_Hartree–Fock": {"spread_in_%_of_r²SCAN's_distance": 0.1, "against_ZBL": "all stop the atoms closer together"}}, {"energy_eV": 3000, "distance_Å": {"r²SCAN": 0.2214, "LDA": 0.2214, "PBE0": 0.2214, "ωB97M-V": 0.2214, "Hartree–Fock": 0.2214, "MP2": 0.2213, "CCSD(T)": 0.2213, "ZBL": 0.2394, "Kr–C": 0.2306, "Molière": 0.2288}, "formulas'_errors_in_%_of_r²SCAN's_distance": {"ZBL": 8.1, "Kr–C": 4.1, "Molière": 3.3}, "of_the_methods_but_Hartree–Fock": {"spread_in_%_of_r²SCAN's_distance": 0.1, "against_ZBL": "all stop the atoms closer together"}}]}, "momentum_transfer_cross_section": {"about": "The classical scattering integral of 1 − cos θ over the impact area, at that energy in the centre-of-mass frame, by our own quadrature. A calculated curve counts only where it's positive, so the pair's attraction is left out. The nuclear stopping is the energy that the moving atom loses to one at rest, integrated over the impact area, and so is that area times half its loss in a head-on collision. It's for the elements' mean masses, and leaves out electronic stopping.", "values": [{"energy_eV": 100, "area_Å²": {"r²SCAN": 2.05, "LDA": 2.01, "PBE0": 2.05, "ωB97M-V": 2.05, "Hartree–Fock": 2.09, "MP2": 2.03, "CCSD(T)": 2.04, "ZBL": 2.56, "Kr–C": 2.35, "Molière": 2.77}, "formulas'_errors_in_%_of_r²SCAN's_area": {"ZBL": 25.2, "Kr–C": 14.8, "Molière": 35.3}, "nuclear_stopping": {"Li on Ir": {"energy_in_the_laboratory_eV": 104, "eV_Å²": {"r²SCAN": 14.3, "ZBL": 17.9}}, "Ir on Li": {"energy_in_the_laboratory_eV": 2870, "eV_Å²": {"r²SCAN": 395.0, "ZBL": 495.0}}}}, {"energy_eV": 300, "area_Å²": {"r²SCAN": 1.14, "LDA": 1.13, "PBE0": 1.14, "ωB97M-V": 1.14, "Hartree–Fock": 1.15, "MP2": 1.13, "CCSD(T)": 1.14, "ZBL": 1.36, "Kr–C": 1.26, "Molière": 1.49}, "formulas'_errors_in_%_of_r²SCAN's_area": {"ZBL": 19.7, "Kr–C": 10.7, "Molière": 30.9}, "nuclear_stopping": {"Li on Ir": {"energy_in_the_laboratory_eV": 311, "eV_Å²": {"r²SCAN": 23.8, "ZBL": 28.5}}, "Ir on Li": {"energy_in_the_laboratory_eV": 8609, "eV_Å²": {"r²SCAN": 660.0, "ZBL": 790.0}}}}, {"energy_eV": 1000, "area_Å²": {"r²SCAN": 0.526, "LDA": 0.525, "PBE0": 0.527, "ωB97M-V": 0.527, "Hartree–Fock": 0.528, "MP2": 0.525, "CCSD(T)": 0.526, "ZBL": 0.612, "Kr–C": 0.572, "Molière": 0.639}, "formulas'_errors_in_%_of_r²SCAN's_area": {"ZBL": 16.3, "Kr–C": 8.6, "Molière": 21.3}, "nuclear_stopping": {"Li on Ir": {"energy_in_the_laboratory_eV": 1036, "eV_Å²": {"r²SCAN": 36.7, "ZBL": 42.7}}, "Ir on Li": {"energy_in_the_laboratory_eV": 28697, "eV_Å²": {"r²SCAN": 1020.0, "ZBL": 1180.0}}}}, {"energy_eV": 3000, "area_Å²": {"r²SCAN": 0.224, "LDA": 0.224, "PBE0": 0.224, "ωB97M-V": 0.224, "Hartree–Fock": 0.224, "MP2": 0.224, "CCSD(T)": 0.224, "ZBL": 0.261, "Kr–C": 0.243, "Molière": 0.25}, "formulas'_errors_in_%_of_r²SCAN's_area": {"ZBL": 16.5, "Kr–C": 8.6, "Molière": 11.6}, "nuclear_stopping": {"Li on Ir": {"energy_in_the_laboratory_eV": 3108, "eV_Å²": {"r²SCAN": 46.8, "ZBL": 54.6}}, "Ir on Li": {"energy_in_the_laboratory_eV": 86091, "eV_Å²": {"r²SCAN": 1300.0, "ZBL": 1510.0}}}}]}, "electronic_states": {"about": "In r²SCAN. The screening is the energy as a share of the bare nuclei's repulsion. The spin is the excess of electrons with one spin over those with the other, or 2S. Where S² is well over S(S + 1), the determinant mixes several spin states, and its spin needn't be the true ground state's. Other methods' spins are given where their lowest configuration's differs. A dipole is positive if the second atom's end is. The next configuration's energy is over the lowest's, and is given only where one that was run lies within 1 eV. It has to differ in its numbers of σ, π, δ or φ electrons, or of doubly filled orbitals.", "values": [{"distance_Å": 0.125, "screening": 0.359, "electrons": "28 σ, 32 π, 16 δ, 4 φ", "spin": 0, "S²": 0.0, "highest_filled_level_eV": -6.6, "dipole_D": 0.5, "starts_tried": 4}, {"distance_Å": 0.15, "screening": 0.306, "electrons": "28 σ, 32 π, 16 δ, 4 φ", "spin": 0, "S²": 0.0, "highest_filled_level_eV": -6.6, "dipole_D": 0.55, "starts_tried": 5}, {"distance_Å": 0.2, "screening": 0.225, "electrons": "28 σ, 32 π, 16 δ, 4 φ", "spin": 0, "S²": 0.0, "highest_filled_level_eV": -6.65, "dipole_D": 0.69, "starts_tried": 5}, {"distance_Å": 0.25, "screening": 0.172, "electrons": "28 σ, 32 π, 16 δ, 4 φ", "spin": 0, "S²": 0.0, "highest_filled_level_eV": -6.76, "dipole_D": 0.85, "starts_tried": 5}, {"distance_Å": 0.3, "screening": 0.135, "electrons": "28 σ, 32 π, 16 δ, 4 φ", "spin": 0, "S²": 0.0, "highest_filled_level_eV": -6.91, "dipole_D": 1.05, "starts_tried": 5}, {"distance_Å": 0.35, "screening": 0.108, "electrons": "28 σ, 32 π, 16 δ, 4 φ", "spin": 0, "S²": 0.0, "highest_filled_level_eV": -7.05, "dipole_D": 1.25, "starts_tried": 5}, {"distance_Å": 0.4, "screening": 0.0861, "electrons": "28 σ, 32 π, 16 δ, 4 φ", "spin": 0, "S²": 0.0, "highest_filled_level_eV": -6.81, "dipole_D": 1.42, "starts_tried": 5}, {"distance_Å": 0.45, "screening": 0.0692, "electrons": "28 σ, 32 π, 16 δ, 4 φ", "spin": 0, "S²": 0.0, "highest_filled_level_eV": -6.36, "dipole_D": 1.58, "starts_tried": 5}, {"distance_Å": 0.5, "screening": 0.0559, "electrons": "28 σ, 32 π, 16 δ, 4 φ", "spin": 0, "S²": 0.0, "highest_filled_level_eV": -6.03, "dipole_D": 1.73, "starts_tried": 5}, {"distance_Å": 0.6, "screening": 0.0373, "electrons": "28 σ, 32 π, 16 δ, 4 φ", "spin": 0, "S²": 0.0, "highest_filled_level_eV": -5.6, "dipole_D": 1.94, "starts_tried": 8}, {"distance_Å": 0.7, "screening": 0.0254, "electrons": "28 σ, 32 π, 16 δ, 4 φ", "spin": 0, "S²": 0.0, "highest_filled_level_eV": -5.35, "dipole_D": 1.98, "starts_tried": 8}, {"distance_Å": 0.8, "screening": 0.0172, "electrons": "28 σ, 32 π, 16 δ, 4 φ", "spin": 0, "S²": 0.0, "highest_filled_level_eV": -5.17, "dipole_D": 1.83, "starts_tried": 9}, {"distance_Å": 0.9, "screening": 0.0116, "electrons": "28 σ, 32 π, 16 δ, 4 φ", "spin": 0, "S²": 0.0, "highest_filled_level_eV": -5.0, "dipole_D": 1.55, "starts_tried": 9}, {"distance_Å": 1.0, "screening": 0.00779, "electrons": "28 σ, 32 π, 16 δ, 4 φ", "spin": 0, "S²": 0.0, "highest_filled_level_eV": -4.81, "dipole_D": 1.18, "starts_tried": 10}, {"distance_Å": 1.1, "screening": 0.00524, "electrons": "28 σ, 32 π, 16 δ, 4 φ", "spin": 0, "S²": 0.0, "highest_filled_level_eV": -4.59, "dipole_D": 0.78, "next_configuration_eV": 0.86, "starts_tried": 14}, {"distance_Å": 1.2, "screening": 0.00359, "electrons": "28 σ, 32 π, 16 δ, 4 φ", "spin": 0, "S²": 0.0, "highest_filled_level_eV": -4.36, "dipole_D": 0.35, "spin_in_other_methods": {"Hartree–Fock": 2}, "next_configuration_eV": 0.11, "starts_tried": 17}, {"distance_Å": 1.3, "screening": 0.00232, "electrons": "29 σ, 32 π, 15 δ, 4 φ", "spin": 2, "S²": 2.03, "highest_filled_level_eV": -5.24, "dipole_D": -2.5, "spin_in_other_methods": {"MP2": 0}, "next_configuration_eV": 0.6, "starts_tried": 15}, {"distance_Å": 1.4, "screening": 0.00139, "electrons": "29 σ, 32 π, 15 δ, 4 φ", "spin": 2, "S²": 2.03, "highest_filled_level_eV": -5.43, "dipole_D": -2.57, "starts_tried": 16}, {"distance_Å": 1.5, "screening": 0.000708, "electrons": "29 σ, 32 π, 15 δ, 4 φ", "spin": 2, "S²": 2.02, "highest_filled_level_eV": -5.23, "dipole_D": -2.79, "starts_tried": 17}, {"distance_Å": 1.6, "screening": 0.000163, "electrons": "29 σ, 32 π, 15 δ, 4 φ", "spin": 2, "S²": 2.02, "highest_filled_level_eV": -5.14, "dipole_D": -3.19, "next_configuration_eV": 0.78, "starts_tried": 16}, {"distance_Å": 1.8, "screening": -0.000729, "electrons": "29 σ, 32 π, 15 δ, 4 φ", "spin": 2, "S²": 2.01, "highest_filled_level_eV": -4.61, "dipole_D": -3.86, "next_configuration_eV": 0.4, "starts_tried": 19}, {"distance_Å": 2.0, "screening": -0.00133, "electrons": "29 σ, 32 π, 15 δ, 4 φ", "spin": 2, "S²": 2.01, "highest_filled_level_eV": -4.2, "dipole_D": -4.32, "next_configuration_eV": 0.23, "starts_tried": 20}]}, "convergence_with_the_basis": [{"distance_Å": 0.2, "r²SCAN_eV": {"double_zeta": 3761.8, "triple_zeta": 3748.7, "quadruple_zeta": 3745.5}, "triple_over_quadruple_in_%": 0.1}, {"distance_Å": 0.5, "r²SCAN_eV": {"double_zeta": 374.5, "triple_zeta": 372.2, "quadruple_zeta": 371.9}, "triple_over_quadruple_in_%": 0.1}, {"distance_Å": 1.0, "r²SCAN_eV": {"double_zeta": 26.49, "triple_zeta": 25.91, "quadruple_zeta": 25.83}, "triple_over_quadruple_in_%": 0.3}, {"distance_Å": 1.4, "r²SCAN_eV": {"double_zeta": 3.44, "triple_zeta": 3.3, "quadruple_zeta": 3.286}, "triple_over_quadruple_in_%": 0.4}], "against_VASP": {"about": "How close VASP's PAW files can come. These are other runs than those above: r²SCAN without spin and with Fermi smearing of 0.3 eV, for the pair and its atoms, so that both codes treat spin and occupations alike. The values are free energies. VASP had its PBE-made files, a cubic box of 11 Å and the stated cutoff. Its error is against PySCF with all electrons, and includes those of its frozen cores, its overlapping spheres, its cutoff and its box, and that of PySCF's basis. The box's reached 3.5% in tests with Cs, at 3 eV. VASP's error is given as a percentage only where the all-electron repulsion is over 3 eV. A null is a run that didn't converge or finish, as VASP's may not where its spheres overlap far.", "values": [{"distance_Å": 0.7, "all_electrons_eV": 119.9, "VASP_eV": {"Li and Ir at 400 eV": 29.76, "Li_sv and Ir at 500 eV": 34.29, "Li_AE_GW and Ir_sv_GW at 900 eV": 143.0}, "error_in_%": {"Li and Ir at 400 eV": -75.2, "Li_sv and Ir at 500 eV": -71.4, "Li_AE_GW and Ir_sv_GW at 900 eV": 19.3}}, {"distance_Å": 0.8, "all_electrons_eV": 71.05, "VASP_eV": {"Li and Ir at 400 eV": 17.38, "Li_sv and Ir at 500 eV": -9.918, "Li_AE_GW and Ir_sv_GW at 900 eV": 83.08}, "error_in_%": {"Li and Ir at 400 eV": -75.5, "Li_sv and Ir at 500 eV": -114.0, "Li_AE_GW and Ir_sv_GW at 900 eV": 16.9}}, {"distance_Å": 0.9, "all_electrons_eV": 42.31, "VASP_eV": {"Li and Ir at 400 eV": 10.44, "Li_sv and Ir at 500 eV": -25.04, "Li_AE_GW and Ir_sv_GW at 900 eV": 47.85}, "error_in_%": {"Li and Ir at 400 eV": -75.3, "Li_sv and Ir at 500 eV": -159.2, "Li_AE_GW and Ir_sv_GW at 900 eV": 13.1}}, {"distance_Å": 1.0, "all_electrons_eV": 25.24, "VASP_eV": {"Li and Ir at 400 eV": 6.783, "Li_sv and Ir at 500 eV": -19.32, "Li_AE_GW and Ir_sv_GW at 900 eV": 27.38}, "error_in_%": {"Li and Ir at 400 eV": -73.1, "Li_sv and Ir at 500 eV": -176.6, "Li_AE_GW and Ir_sv_GW at 900 eV": 8.5}}, {"distance_Å": 1.1, "all_electrons_eV": 15.11, "VASP_eV": {"Li and Ir at 400 eV": 4.851, "Li_sv and Ir at 500 eV": -9.072, "Li_AE_GW and Ir_sv_GW at 900 eV": 15.78}, "error_in_%": {"Li and Ir at 400 eV": -67.9, "Li_sv and Ir at 500 eV": -160.0, "Li_AE_GW and Ir_sv_GW at 900 eV": 4.4}}, {"distance_Å": 1.2, "all_electrons_eV": 9.078, "VASP_eV": {"Li and Ir at 400 eV": 3.639, "Li_sv and Ir at 500 eV": -0.836, "Li_AE_GW and Ir_sv_GW at 900 eV": 9.3}, "error_in_%": {"Li and Ir at 400 eV": -59.9, "Li_sv and Ir at 500 eV": -109.2, "Li_AE_GW and Ir_sv_GW at 900 eV": 2.4}}, {"distance_Å": 1.3, "all_electrons_eV": 5.392, "VASP_eV": {"Li and Ir at 400 eV": 2.653, "Li_sv and Ir at 500 eV": 2.989, "Li_AE_GW and Ir_sv_GW at 900 eV": 5.528}, "error_in_%": {"Li and Ir at 400 eV": -50.8, "Li_sv and Ir at 500 eV": -44.6, "Li_AE_GW and Ir_sv_GW at 900 eV": 2.5}}, {"distance_Å": 1.4, "all_electrons_eV": 3.01, "VASP_eV": {"Li and Ir at 400 eV": 1.707, "Li_sv and Ir at 500 eV": 2.549, "Li_AE_GW and Ir_sv_GW at 900 eV": 3.116}, "error_in_%": {"Li and Ir at 400 eV": -43.3, "Li_sv and Ir at 500 eV": -15.3, "Li_AE_GW and Ir_sv_GW at 900 eV": 3.5}}, {"distance_Å": 1.5, "all_electrons_eV": 1.348, "VASP_eV": {"Li and Ir at 400 eV": 0.765, "Li_sv and Ir at 500 eV": 1.39, "Li_AE_GW and Ir_sv_GW at 900 eV": 1.418}}, {"distance_Å": 1.6, "all_electrons_eV": 0.106, "VASP_eV": {"Li and Ir at 400 eV": -0.143, "Li_sv and Ir at 500 eV": 0.217, "Li_AE_GW and Ir_sv_GW at 900 eV": 0.146}}, {"distance_Å": 1.8, "all_electrons_eV": -1.581, "VASP_eV": {"Li and Ir at 400 eV": -1.622, "Li_sv and Ir at 500 eV": -1.536, "Li_AE_GW and Ir_sv_GW at 900 eV": -1.571}}]}, "run_times": ["a free atom's levels in PySCF, in r²SCAN and then Hartree–Fock, to choose its frozen core, 2 runs (1 atoms): 3 to 10 s each on 16 vCPUs (AMD EPYC).", "all-electron runs of a free atom in PySCF: a search of its configurations in r²SCAN, and then LDA, PBE0, ωB97M-V, Hartree–Fock, MP2 and CCSD(T), 2 runs (1 atoms): 7 to 357 s each on 16 vCPUs (AMD EPYC).", "all-electron runs of the pair at each distance in PySCF: a search of its configurations in r²SCAN, and then LDA, PBE0, ωB97M-V, Hartree–Fock, MP2 and CCSD(T) (2 atoms): 2,126 s on 32 vCPUs (Intel Xeon).", "a search of the pair's configurations, in all-electron Hartree–Fock in PySCF (2 atoms): 2,272 s on 16 vCPUs (AMD EPYC).", "all-electron runs of a free atom in PySCF, from each high-spin filling of its s and d orbitals: r²SCAN, LDA, PBE0, ωB97M-V, Hartree–Fock, MP2 and CCSD(T) (1 atoms): 958 s on 16 vCPUs (AMD EPYC).", "all-electron r²SCAN single points without spin in PySCF, of the pair and its atoms (2 atoms): 81 s on 16 vCPUs (AMD EPYC)."]}